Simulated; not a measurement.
{"formula": "Ba3SrTi4O12", "space_group": "I4mm", "property": "point defect", "of": {"defect": "O vacancy", "site": ["O", "8c", 0.2466, 0.2466, 0.4848]}, "method": {"name": "r²SCAN supercell at one k-point, searched from several starting structures in PBEsol, corrected for its size, and set against HSE06's band edges, with the energies of the states that are stable or nearly so from a larger supercell of 160 atoms", "program": "VASP 6.6.1, with our DFT code for the band edges and the permittivity, and pydefect 0.10.1 for the correction", "known_error": "Seven anion vacancies' levels were 0.6 eV from measured ones on average; formation energies were 0.5 eV off for Schottky and Frenkel pairs, nearly all in halides, and a like calculation of neutral oxygen vacancies was 0.8 eV off; those tests had no larger supercell."}, "notes": ["An element's sites are numbered in the order in which the structure lists them. In such a compound of Ti, HSE06's gap may be too wide as well as too narrow, and the levels' depths err with it. The edges' error also passes into the formation energies of charged states, and of those with a shallow or localised carrier.", "The remaining notes are on the crystal's structure and ground state.", "The gap in r²SCAN is typically 20 to 30% too narrow, by our tests."], "caution": "Some of these results are doubtful; see the notes after them.", "values": {"host_band_gap_eV": 3.32, "stable_charges": [2, 1, 0], "further_charges_may_be_stable": true, "transition_levels": [{"charges": "+2/+1", "above_valence_band_eV": 3.26, "below_conduction_band_eV": 0.07}, {"charges": "+1/0", "above_valence_band_eV": null, "below_conduction_band_eV": null}], "formation_energy_with_fermi_level_at_valence_band_top_eV": {"+2": -6.12, "+1": -2.86, "0": null}, "formation_energy_with_fermi_level_in_mid_gap_eV": -2.8, "growth_for_these_energies": {"favours_the_defect": "most", "chemical_potentials_from_elements_at_0_K_eV": {"O": -5.39}, "in_equilibrium_with": ["the phases into which the crystal would decompose, in its place", "solid BaTiO₃ from the Materials Project", "solid Ti₂O from the Materials Project", "solid Sr₄Ti₃O₁₀ from the Materials Project"]}, "opposite_growth": {"chemical_potentials_from_elements_at_0_K_eV": {"O": -1.1}, "in_equilibrium_with": ["the phases into which the crystal would decompose, in its place", "O₂ gas at 1000 K and 1 bar"], "adds_to_formation_energy_eV": 4.29}, "unpaired_electrons": {"+2": 0, "+1": 1}}, "structure": {"cell": {"a": 7.912, "c": 8.123}, "sites": [["Ba", "2a", 0, 0, 0], ["Ba", "4b", 0, 0.5, 0.0006], ["Sr", "2a", 0, 0, 0.5089], ["Ti", "8c", 0.2492, 0.2492, 0.2591], ["O", "8c", 0.2466, 0.2466, 0.4848], ["O", "8d", 0.2476, 0, 0.7399], ["O", "8d", 0.2492, 0, 0.2408]], "relaxed_in": "r²SCAN", "starting_structure": "an ordered model of a disordered alloy, made by putting other elements into a structure from the Materials Project or the Crystallography Open Database and relaxing it with the learned potential PET-OMat"}, "ground_state": {"method": "r²SCAN", "program": "our DFT code", "energy_above_hull_meV_per_atom": 6, "magnetic_order": "none"}, "notes_on_the_results": {"notes": ["By its imaginary polar vibration the perfect crystal would distort at 0 K, and these numbers are for the undistorted form.", "Charges from +2 to 0 were calculated, in a supercell of 80 atoms whose images lie 11.2 Å apart. There, at one mean-value k-point, away from Γ, VASP relaxed 18 defect structures with PBEsol, and then, with r²SCAN, the best at each charge that the defect held. A relaxation stops, often at its first step in the second functional, once it is predicted to gain under 4 meV more in the first or 8 meV in the second, and that gain is counted. One that runs out of steps may have up to 50 meV left. The size correction (after Kumagai and Oba) uses a static permittivity taken as 26 to over 200 by axis. In our DFT code's perturbation theory with r²SCAN a polar vibration is imaginary, at 106i cm⁻¹, so the crystal has no static permittivity of its own, and that vibration is taken as real and very soft. Each of three sites of O had its own search through the charges. The numbers here are for the site O1, on which the defect costs least in r²SCAN, to within 0.1 eV, in mid-gap.", "Aligned by the mean electrostatic potential, HSE06's valence-band top lies 0.71 eV below r²SCAN's, and its conduction-band bottom 0.42 eV above r²SCAN's, whose gap is 2.20 eV with the supercell's settings. Unless it is said below, a deep level stays put while those edges move, so its depth changes by that edge's shift.", "With r²SCAN, VASP also relaxed the states that are stable or nearly so in a larger supercell, of 160 atoms whose images lie 13.8 Å apart, and corrected them likewise. That changed their energies by 0.00 eV at +2, +0.08 eV at +1 with the electron trapped and +0.09 eV at +1 with the electron trapped in another way. The results include those changes, while the structures and any other state's energy are the first cell's. Counting from the valence-band top, the first cell alone gave (+2/+1) at 3.18 eV; (+1/0) not settled.", "At the level (+2/+1) the electron is localised on a single Ti (one with 6 O neighbours), though it is at the point of spreading. Its energy is taken from the orbital that it fills, in the distorted cell with that orbital empty, since r²SCAN would spread it out, and moves with the conduction-band bottom from r²SCAN to HSE06. The level (+1/0) isn't given: a further electron may well be held like the one before it, but this method can't show how deeply. It isn't known whether the defect can turn negative.", "At a charge of +2, its 2 nearest Ti (at first 1.83 to 2.23 Å away) move about 0.25 Å outwards. At a charge of +1 the defect has the localised electron. 48% of its orbital is on one Ti, with 33% in all on four more Ti nearby. The first Ti's 6 bonds to O, of 1.89 to 2.07 Å, change by between −0.03 and +0.06 Å.", "These energies put the crystal 6 meV per atom above its competing phases of other formulas, which is within the functional's error, so it is taken as level with them, which narrows the chemical potentials' range or fixes them.", "The levels on the other sites are only for information, and are from r²SCAN's energies in the first supercell, counted from HSE06's valence-band top. On O2 it costs 0.06 eV more in mid-gap, and has (+2/+1) shallow, under 0.01 eV from the conduction-band bottom by a hydrogen-like model; (+1/0) shallow, under 0.01 eV from the conduction-band bottom by a hydrogen-like model. On O3 it costs 0.08 eV more in mid-gap, and has (+2/+1) at 3.27 eV; (+1/0) not settled. So a lower state on another site may have been missed.", "These further numbers aren't settled. The distortion that traps the electron costs 0.52 eV, so that its light would peak at 2.73 eV.", "Whether the perfect crystal traps an electron as deeply isn't known.", "These numbers aren't settled, and are only for information. With the Fermi level at the valence-band top, the formation energy came out at 0.46 eV or less at a charge of 0. A bound isn't a run's energy, but that of the next charge with a weakly bound carrier added.", "O₂ is taken as no richer than at 1000 K and 1 bar, and all else is at 0 K. With the Fermi level less than 3.06 eV above the valence-band top its energy is below zero, so it would form until it had pushed the Fermi level back."]}, "run_times": {"this_property": ["Our DFT code, r²SCAN single point (20 atoms, 32 k-points): 7 s on 4 vCPUs (AMD EPYC).", "Our DFT code, HSE06 single point (20 atoms, 32 k-points): 40 s on 16 vCPUs (AMD EPYC).", "Our DFT code, r²SCAN single point with band energies (20 atoms, 5×5×5 k-mesh, bands at 4 k-points): 14 s on 4 vCPUs (AMD EPYC).", "Our DFT code, r²SCAN DFPT Γ-point phonons, permittivity and Born charges with their ground state (20 atoms, 4×4×4 k-mesh, further k-points of its own for the field's response): 53 s on 16 vCPUs (AMD EPYC).", "pydefect, finite-size charge corrections, 27 runs: 2 to 12 s each on 4 vCPUs, summing to 1.8 min.", "Its runs, timed or not, include those on the perfect crystal, and any on an element, but not those behind its hull of competing phases."]}}